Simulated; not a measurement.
{"formula": "CuAl", "space_group": "P6/mmm", "property": "relaxed structure and formation energy", "method": {"name": "r²SCAN", "program": "dft", "known_error": "On alloys and other crystals with few anions or none in our tests, it missed measured formation enthalpies by 0.05 eV per atom and volumes by 1.5% on average. Its competing phases and elements may have used any of our builds. Put on one zero, their energies agreed within 0.13 meV per atom in nine of ten, but about one magnetic run in fifty ended in another state."}, "notes": ["A learned potential took the relaxation's first steps, and DFT finished it. No distortion of lower symmetry was looked for, except any that an order of spins or orbitals brings, so the crystal may be unstable against one.", "The hull is built from a list of measured and predicted phases of these elements, in the same method. Most of those were relaxed by a learned potential and then loosely by DFT, which in a few left the potential's cell as it was.", "In our tests the cohesive energies of 22 transition metals missed by 0.4 eV per atom on average, and a compound carries its elements' errors in proportion.", "The states at the Fermi level are averaged over about 0.1 eV.", "A label such as Al1 counts that element's sites, in the structure's order.", "The formation energy is relative to fcc Cu and fcc Al."], "values": {"formation_energy_eV_per_atom": -0.165, "energy_above_hull_meV_per_atom": 73, "cohesive_energy_eV_per_atom": 3.91, "band_gap_eV": 0.0, "states_at_fermi_level_per_eV_per_atom": 0.3, "unenhanced_sommerfeld_coefficient_mJ_per_K2_per_mol_of_atoms": 0.72, "density_g_per_cm3": 5.05, "volume_Å3_per_atom": 14.88, "magnetic_order": "none", "dimensions_of_bonding": 3, "is_polar": false, "nearest_neighbours_Å": {"Cu–Al": 2.49, "Cu–Cu": 2.49}, "neighbours": {"Cu": "4 Cu at 2.49 Å and 6 Al (2 at 2.49 and 4 at 2.52 Å)", "Al1": "6 Cu at 2.49 Å", "Al2": "6 Cu at 2.52 Å and 3 Al at 2.88 Å"}, "lowest_mixture_of_other_formulas": [{"formula": "Cu11Al9", "space_group": "C2/m", "share_of_atoms": 0.769, "formation_energy_eV_per_atom": -0.23, "structure_is_by_analogy": true}, {"formula": "CuAl2", "space_group": "Fm-3m", "share_of_atoms": 0.231, "formation_energy_eV_per_atom": -0.211, "structure_is_from": "the Materials Project"}], "energy_above_that_mixture_meV_per_atom": 61}, "measured": ["Measured on CuAl (body-centered orthorhombic): band gap 0 eV (metallic, no gap).", "Measured on CuAl (C2/m): band gap 0 eV (metallic, no gap).", "Measured on CuAl (η, C2/m): density 5.31 g/cm³.", "Measured on CuAl (C2/m): formation enthalpy -9.8 kcal/mol (298 K).", "Measured on AlCu (η2, C2/m): formation enthalpy -39.9 kJ/mol, or -0.207 eV/atom.", "Measured on AlCu (C2/m): volume 14.03 Å³/atom (diffraction)."], "structure": {"cell": {"a": 4.986, "c": 4.147}, "sites": [["Cu", "3f", 0.5, 0, 0], ["Al", "1a", 0, 0, 0], ["Al", "2d", "1/3", "2/3", 0.5]], "relaxed_in": "r²SCAN", "before_relaxation": {"source": "a calculated one from the Open Quantum Materials Database", "space_group": "P6/mmm", "cell": {"a": 5.025, "c": 4.164}, "sites": [["Cu", "3f", 0.5, 0, 0], ["Al", "1a", 0, 0, 0], ["Al", "2d", "1/3", "2/3", 0.5]]}}, "notes_on_the_results": {"notes": ["The crystal lies 73 meV per atom above another structure of this formula, a measured one (COD 9017528) in space group C2/m. That structure has a formation energy of −0.238 eV per atom and 13.7 Å³ per atom, and is listed with 10 atoms in its primitive cell. On its own mesh of k-points, that structure's gap is zero in r²SCAN.", "No lower state came from starting with parallel spins."]}, "run_times": {"relaxation_and_ground_state": ["The learned potential PET-MAD, first guess at the structure, which DFT may not use (6 atoms): 10 s on 4 vCPUs (AMD EPYC).", "r²SCAN single point, 5 runs (6 atoms): from 6 s (441 k-points, light settings) to 9 s (1,200 k-points) on 4 vCPUs (AMD EPYC), summing to 38 s.", "r²SCAN relaxation (6 atoms, 576 k-points, 5 steps): 11 s on 4 vCPUs (AMD EPYC).", "r²SCAN relaxation (6 atoms, 1,200 k-points, 4 steps): 4 s on 16 vCPUs (AMD EPYC).", "r²SCAN single point with band energies (6 atoms, 640 k-points, bands at 209 k-points): 9 s on 4 vCPUs (AMD EPYC).", "Together these used 5.6 vCPU-minutes."]}}